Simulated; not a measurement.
{"formula": "Y3GaO6", "space_group": "Cmc2_1", "property": "lattice thermal conductivity", "of": {"temperature_K": 300}, "method": {"name": "the phonons' Boltzmann equation with three-phonon, four-phonon and isotope scattering, and wave-like tunnelling between branches, on forces from r²SCAN", "program": "The DFT code, phono3py 4.13 and FourPhonon 1.3, with our own scripts for the force constants", "known_error": "In our test of r²SCAN near 300 K on 44 crystals that are bonded in three dimensions, it lay typically 13% above single crystals' measured values and 50% above polycrystals', and one in ten was off by a factor of 2."}, "notes": ["The crystal is taken as perfectly ordered, and any mixing of its elements on one kind of site, as in a solid solution, would usually lower the conductivity, and greatly if their masses differ widely.", "The conductivity is a mean over directions, for the perfect lattice as it is at 0 K, whether or not that survives to this temperature.", "The force constants were fitted to the forces in 70 randomly displaced supercells, with Born charges found by perturbation theory with r²SCAN.", "The strongest bonds set the cubic forces' share, which says little of a loosely held atom.", "The carriers' medians are weighted by the heat that each mode carries, and that of the free path needn't be the product of the other two. These medians follow whichever modes still carry the heat, so more scattering can raise them.", "Branches are counted from the lowest at each wavevector.", "The phonons' mesh has 270 wavevectors, and a listed mode's share of the heat is that of all its equivalent wavevectors together. The modes nearest Γ also stand for the longer waves that the mesh misses, so their shares, and those of the lowest frequencies, depend on the mesh.", "Tunnelling between branches is in the conductivity, and is left out of the shares of the heat and of the medians. Tunnelling isn't calculated again for any figure in grains, with one isotope or without four-phonon scattering.", "The grains' walls are taken to scatter every phonon.", "Wavevectors q are in the reciprocal axes of the conventional cell.", "The remaining notes are on the crystal's structure and ground state.", "The gap in r²SCAN is typically 20 to 30% too narrow, by our tests."], "values": {"conductivity_W_per_m_K": 5.7, "conductivity_by_axis_W_per_m_K": {"a": 5.6, "b": 4.3, "c": 7.2}, "isotopically_pure_conductivity_W_per_m_K": 5.7, "conductivity_in_100_nm_grains_W_per_m_K": 3.7, "lattice_thermal_diffusivity_mm2_per_s": 2.3, "isochoric_heat_capacity_MJ_per_m3_K": 2.46, "heat_carriers": {"median_free_path_nm": 51, "median_speed_km_per_s": 3.3, "median_lifetime_ps": 11, "percent_of_heat_capacity_that_carries_half_the_heat": 0.56}, "frequency_below_which_heat_is_carried_cm-1": {"50%": 67, "90%": 165}, "percent_of_heat_by_frequency_cm-1": {"0 to 50": 26, "50 to 75": 34, "75 to 100": 15, "100 to 125": 9, "125 to 150": 4, "150 to 175": 4, "175 to 200": 2, "200 to 225": 1, "225 to 250": 1, "over 250": 5}, "percent_of_heat_by_branch": {"1": 18, "2": 33, "3": 25, "4": 5, "5": 2, "6": 1, "7 to 60": 16}, "modes_that_carry_the_most_heat": [{"branch": 3, "at": "q = (0, 0, 1/9)", "equivalent_wavevectors": 2, "frequency_cm-1": 51, "speed_km_per_s": 7.4, "lifetime_ps": 35, "percent_of_heat": 6.0}, {"branch": 3, "at": "q = (1/5, 0, 0)", "equivalent_wavevectors": 2, "frequency_cm-1": 52, "speed_km_per_s": 6.7, "lifetime_ps": 26, "percent_of_heat": 4.3}, {"branch": 2, "at": "q = (1/5, 0, 1/9)", "equivalent_wavevectors": 4, "frequency_cm-1": 42, "speed_km_per_s": 4.0, "lifetime_ps": 42, "percent_of_heat": 4.2}, {"branch": 2, "at": "q = (1/5, 1/3, 0)", "equivalent_wavevectors": 4, "frequency_cm-1": 49, "speed_km_per_s": 3.8, "lifetime_ps": 31, "percent_of_heat": 3.4}, {"branch": 3, "at": "q = (1/5, 0, 1/9)", "equivalent_wavevectors": 4, "frequency_cm-1": 67, "speed_km_per_s": 6.3, "lifetime_ps": 14, "percent_of_heat": 3.3}, {"branch": 2, "at": "q = (1/5, 1/3, 1/9)", "equivalent_wavevectors": 8, "frequency_cm-1": 54, "speed_km_per_s": 3.5, "lifetime_ps": 18, "percent_of_heat": 2.9}, {"branch": 3, "at": "q = (0, 1/3, 1/9)", "equivalent_wavevectors": 4, "frequency_cm-1": 79, "speed_km_per_s": 6.2, "lifetime_ps": 9.6, "percent_of_heat": 2.8}, {"branch": 2, "at": "q = (0, 1/3, 1/9)", "equivalent_wavevectors": 4, "frequency_cm-1": 48, "speed_km_per_s": 3.9, "lifetime_ps": 21, "percent_of_heat": 2.6}], "heat_capacity_weighted_anharmonic_linewidth_percent_of_frequency": 1.8, "cubic_forces_at_classical_thermal_displacements_percent_of_harmonic": 16, "four_phonon_percent_of_heat_carrying_phonons_scattering": 5, "tunnelling_percent_of_conductivity": 8}, "structure": {"cell": {"a": 8.845, "b": 11.095, "c": 5.403}, "sites": [["Y", "4a", 0, 0.1023, 0], ["Y", "8b", 0.1933, 0.3946, 0.0467], ["Ga", "4a", 0, 0.3068, 0.5786], ["O", "4a", 0, 0.2849, 0.2421], ["O", "4a", 0, 0.4601, 0.7219], ["O", "8b", 0.1575, 0.2361, 0.7565], ["O", "8b", 0.1604, 0.0167, 0.2742]], "relaxed_in": "r²SCAN", "starting_structure": "a calculated one from the Materials Project"}, "ground_state": {"method": "r²SCAN", "program": "dft", "energy_above_hull_meV_per_atom": 1, "magnetic_order": "none"}, "notes_on_the_results": {"notes": ["The conductivity would be 5% higher without four-phonon scattering, and unchanged in the relaxation-time approximation.", "Our own correction for the longest sound waves, which phono3py's mesh samples poorly, gives 16% of the conductivity.", "A separate calculation of its harmonic spectrum, by frozen waves, found no imaginary mode at its own wavevectors."]}, "run_times": {"this_property": ["Drawing of randomly displaced supercells: 2 s on 4 vCPUs (AMD EPYC).", "r²SCAN single point, 68 runs: from 9 s (60 atoms, 2×2×2 k-mesh) to 72 s (100 atoms, 2×2×2 k-mesh) on 16 vCPUs, summing to 25 min.", "r²SCAN single point, 6 runs (60 atoms, 4 k-points): 39 to 43 s each on 4 vCPUs (Intel Xeon), summing to 4.1 min.", "r²SCAN DFPT permittivity and Born charges with their ground state (20 atoms, 48 k-points, 96-point k-mesh for the field's response in a reduced basis): 68 s on 16 vCPUs (AMD EPYC).", "phono3py and FourPhonon, phonon Boltzmann transport with three-phonon scattering and randomly sampled four-phonon processes, after a fit of force constants to given forces (20 atoms, 270 three-phonon q-points): 5.7 min on 16 vCPUs (AMD EPYC).", "Together these used 8.8 vCPU-hours."]}}